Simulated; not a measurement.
{"formula": "Hf2RhAg3", "space_group": "P4mm", "property": "magnetic moments under pressure", "method": {"name": "r²SCAN, from cells of slightly less and more volume with the shape and atoms relaxed, at 0 K", "program": "dft", "known_error": "In our tests of r²SCAN on three strongly magnetic metals, the net moment's fall with pressure was within 12% of the measured one in two of them, but three times too small in YFe₂, and in 29 crystals whose d ln m/d ln V was 1 or more, another meta-GGA found no magnetic order in half, and typically differed by a factor of two in the rest."}, "notes": ["The values leave out spin–orbit coupling."], "caution": "The crystal's structure or ground state is in some doubt; see the notes after the results.", "structure": {"cell": {"a": 3.469, "c": 8.867}, "sites": [["Hf", "1a", 0, 0, 0], ["Hf", "1b", 0.5, 0.5, 0.4753], ["Rh", "1a", 0, 0, 0.3357], ["Ag", "1a", 0, 0, 0.6627], ["Ag", "1b", 0.5, 0.5, 0.1607], ["Ag", "1b", 0.5, 0.5, 0.8229]], "relaxed_in": "r²SCAN", "starting_structure": "a calculated one from the Open Quantum Materials Database"}, "values": {"log_moment_slope_with_log_volume": 0.52, "hydrostatic_bulk_modulus_GPa": 144}, "ground_state": {"method": "r²SCAN", "program": "dft", "energy_above_hull_meV_per_atom": 98, "magnetic_order": "antiferromagnetic", "kind_of_order_is_decided_in_this_method": false}, "notes_on_the_results": {"notes": ["With 2% less and more volume (steps of 0.02 in ln V), and the shape and atoms relaxed, in the same magnetic order, the pressure changes by +3.03 and −2.73 GPa, which is a bulk modulus of 144 GPa. Each 1% of volume changes a by 0.33% and c by 0.34%.", "The integral of the spin density's size, which is 0.08 μB per atom, changes by −1.00% when squeezed and by +1.08% when stretched, so d ln m/d ln V is 0.52.", "The remaining notes are on the crystal's structure and ground state.", "The magnetic order is undecided, since the lowest states are too close to rank with confidence. DFT often gives a metal weak moments that the real one lacks, so this one's may not be real."]}, "run_times": {"this_property": ["r²SCAN relaxation in a fixed cell, 7 runs (12 atoms, 392 k-points, spin-polarised): from 42 s (2 steps) to 1.9 min (4 steps) on 16 vCPUs (Intel Xeon), summing to 8.6 min."]}}